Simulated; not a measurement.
{"formula": "Ba2MgSeO6", "space_group": "Fm-3m", "property": "lattice thermal conductivity", "of": {"temperature_K": 300}, "method": {"name": "the phonons' Boltzmann equation with three-phonon, four-phonon and isotope scattering, and wave-like tunnelling between branches, on forces from r²SCAN", "program": "The DFT code, phono3py 4.13 and FourPhonon 1.3, with our own scripts for the force constants", "known_error": "In our test of r²SCAN near 300 K on 44 crystals that are bonded in three dimensions, it lay typically 13% above single crystals' measured values and 50% above polycrystals', and one in ten was off by a factor of 2."}, "notes": ["The crystal is taken as perfectly ordered, and any mixing of its elements on one kind of site, as in a solid solution, would usually lower the conductivity, and greatly if their masses differ widely.", "The conductivity is a mean over directions, for the perfect lattice as it is at 0 K, whether or not that survives to this temperature.", "The force constants were fitted to the forces in 52 randomly displaced supercells, with Born charges found by perturbation theory with r²SCAN.", "The strongest bonds set the cubic forces' share, which says little of a loosely held atom.", "The carriers' medians are weighted by the heat that each mode carries, and that of the free path needn't be the product of the other two. These medians follow whichever modes still carry the heat, so more scattering can raise them.", "Branches are counted from the lowest at each wavevector.", "The phonons' mesh has 729 wavevectors, and a listed mode's share of the heat is that of all its equivalent wavevectors together. The modes nearest Γ also stand for the longer waves that the mesh misses, so their shares, and those of the lowest frequencies, depend on the mesh.", "Tunnelling between branches is in the conductivity, and is left out of the shares of the heat and of the medians.", "Wavevectors q are in the reciprocal axes of the conventional cell.", "The remaining notes are on the crystal's structure and ground state.", "The gap in r²SCAN is typically 20 to 30% too narrow, by our tests."], "structure": {"cell": {"a": 7.967}, "sites": [["Ba", "8c", 0.25, 0.25, 0.25], ["Mg", "4a", 0, 0, 0], ["Se", "4b", 0.5, 0.5, 0.5], ["O", "24e", 0.2701, 0, 0]], "relaxed_in": "r²SCAN", "starting_structure": "a calculated one from the Alexandria database"}, "values": {"conductivity_W_per_m_K": 9.0, "isotopically_pure_conductivity_W_per_m_K": 9.1, "conductivity_in_100_nm_grains_W_per_m_K": 5.2, "frequency_below_which_heat_is_carried_in_100_nm_grains_cm-1": {"50%": 85, "90%": 218}, "percent_of_heat_by_the_lowest_three_branches_in_100_nm_grains": 76, "lattice_thermal_diffusivity_mm2_per_s": 3.4, "isochoric_heat_capacity_MJ_per_m3_K": 2.62, "heat_carriers": {"median_free_path_nm": 69, "median_speed_km_per_s": 3.6, "median_lifetime_ps": 14, "percent_of_heat_capacity_that_carries_half_the_heat": 0.65}, "frequency_below_which_heat_is_carried_cm-1": {"50%": 71, "90%": 145}, "percent_of_heat_by_frequency_cm-1": {"0 to 50": 14, "50 to 100": 66, "100 to 150": 10, "150 to 200": 2, "200 to 250": 2, "250 to 300": 1, "over 300": 4}, "percent_of_heat_by_branch": {"1": 23, "2": 31, "3": 33, "4": 1, "5": 1, "6": 2, "7 to 30": 10}, "modes_that_carry_the_most_heat": [{"branch": 3, "at": "q = (1/9, 1/9, 1/9)", "equivalent_wavevectors": 8, "frequency_cm-1": 53, "speed_km_per_s": 6.3, "lifetime_ps": 47, "percent_of_heat": 14.0}, {"branch": 2, "at": "q = (2/9, 2/9, 0)", "equivalent_wavevectors": 12, "frequency_cm-1": 53, "speed_km_per_s": 3.8, "lifetime_ps": 56, "percent_of_heat": 6.9}, {"branch": 3, "at": "q = (1/3, 1/9, 1/9)", "equivalent_wavevectors": 24, "frequency_cm-1": 90, "speed_km_per_s": 5.2, "lifetime_ps": 14, "percent_of_heat": 6.1}, {"branch": 1, "at": "q = (2/9, 0, 0)", "equivalent_wavevectors": 6, "frequency_cm-1": 38, "speed_km_per_s": 3.9, "lifetime_ps": 62, "percent_of_heat": 5.0}, {"branch": 2, "at": "q = (2/9, 0, 0)", "equivalent_wavevectors": 6, "frequency_cm-1": 38, "speed_km_per_s": 3.9, "lifetime_ps": 62, "percent_of_heat": 5.0}, {"branch": 2, "at": "q = (1/3, 1/9, 1/9)", "equivalent_wavevectors": 24, "frequency_cm-1": 58, "speed_km_per_s": 3.5, "lifetime_ps": 26, "percent_of_heat": 5.0}, {"branch": 3, "at": "q = (2/9, 2/9, 0)", "equivalent_wavevectors": 12, "frequency_cm-1": 80, "speed_km_per_s": 5.5, "lifetime_ps": 18, "percent_of_heat": 4.6}, {"branch": 1, "at": "q = (1/3, 1/9, 1/9)", "equivalent_wavevectors": 24, "frequency_cm-1": 52, "speed_km_per_s": 3.6, "lifetime_ps": 14, "percent_of_heat": 2.9}], "heat_capacity_weighted_anharmonic_linewidth_percent_of_frequency": 2.2, "cubic_forces_at_classical_thermal_displacements_percent_of_harmonic": 13, "four_phonon_percent_of_heat_carrying_phonons_scattering": 7, "tunnelling_percent_of_conductivity": 3}, "ground_state": {"method": "r²SCAN", "program": "dft", "energy_above_hull_meV_per_atom": 36, "magnetic_order": "none"}, "notes_on_the_results": {"notes": ["The conductivity would be 7% higher without four-phonon scattering, and unchanged in the relaxation-time approximation.", "Our own correction for the longest sound waves, which phono3py's mesh samples poorly, gives 16% of the conductivity.", "The grains' walls are taken to scatter every phonon. The conductivity in grains includes 0.29 W/(m K) of tunnelling, which was calculated again with the walls' scattering added to the modes' widths.", "Tunnelling isn't calculated again for the mean values without four-phonon scattering and with one isotope of each element, but is held at 0.31 W/(m K).", "By the fitted force constants, the lowest optical mode at Γ is 139 cm⁻¹, with 100% of its kinetic energy on Ba; and the lowest mode of the waves that double the cell, at L, is 98 cm⁻¹, moving the atoms mostly across the wavevector, with 70% of its kinetic energy on Ba, 16% on Se and 15% on O. A mode can be low because its atoms are heavy, so these shares needn't show which atom is held most loosely.", "A separate calculation of its harmonic spectrum, by frozen waves, found no imaginary mode at its own wavevectors."]}, "run_times": {"this_property": ["Drawing of randomly displaced supercells: 1 s on 4 vCPUs (AMD EPYC).", "r²SCAN single point, 24 runs: from 6 s (30 atoms, 36 k-points) to 15 s (50 atoms, 16 k-points) on 16 vCPUs (AMD EPYC), summing to 3.7 min.", "r²SCAN single point, 32 runs: from 11 s (30 atoms, 12 k-points) to 29 s (50 atoms, 2×2×2 k-mesh) on 4 vCPUs (AMD EPYC), summing to 11 min.", "r²SCAN DFPT permittivity and Born charges with their ground state (10 atoms, 5×5×5 k-mesh, further k-points of its own for the field's response): 31 s on 4 vCPUs (AMD EPYC).", "phono3py and FourPhonon, phonon Boltzmann transport with three-phonon scattering and randomly sampled four-phonon processes, after a fit of force constants to given forces (10 atoms, 729 three-phonon q-points): 38 s on 16 vCPUs (Intel Xeon).", "Together these used 1.9 vCPU-hours."]}}